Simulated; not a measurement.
{"formula": "Hf2CuSi4", "space_group": "Cmcm", "property": "relaxed structure and formation energy", "method": {"name": "r²SCAN", "program": "dft", "known_error": "On alloys and other crystals with few anions or none in our tests, it missed measured formation enthalpies by 0.05 eV per atom and volumes by 1.5% on average. Its competing phases and elements may have used one too. Put on one zero, their energies agreed within 0.13 meV per atom in nine of ten, but about one magnetic run in fifty ended in another state."}, "notes": ["A learned potential took the relaxation's first steps, and DFT finished it. No distortion of lower symmetry was looked for, except any that an order of spins or orbitals brings, so the crystal may be unstable against one.", "The values with spin–orbit coupling rest on a further run, with no atom moved. All the others leave it out.", "The hull is built from a list of measured and predicted phases of these elements, in the same method. Most of those were relaxed by a learned potential and then loosely by DFT, which in a few left the potential's cell as it was.", "In our tests the cohesive energies of 22 transition metals missed by 0.4 eV per atom on average, and a compound carries its elements' errors in proportion.", "The states at the Fermi level are averaged over about 0.1 eV.", "A label such as Hf1 counts that element's sites, in the structure's order.", "The formation energy is relative to hcp Hf, fcc Cu and diamond Si.", "Our list of phases has no other structure of this formula, so none was compared."], "values": {"formation_energy_eV_per_atom": -0.521, "energy_above_hull_meV_per_atom": 3, "cohesive_energy_eV_per_atom": 5.56, "band_gap_eV": 0.0, "states_at_fermi_level_per_eV_per_atom": 0.25, "unenhanced_sommerfeld_coefficient_mJ_per_K2_per_mol_of_atoms": 0.59, "density_g_per_cm3": 8.15, "volume_Å3_per_atom": 15.52, "magnetic_order": "none", "formation_energy_with_spin_orbit_eV_per_atom": -0.52, "band_gap_with_spin_orbit_eV": 0.0, "states_at_fermi_level_with_spin_orbit_per_eV_per_atom": 0.25, "dimensions_of_bonding": 3, "is_polar": false, "nearest_neighbours_Å": {"Cu–Si": 2.38, "Si–Si": 2.41, "Hf–Si": 2.69}, "neighbours": {"Hf1": "10 Si at 2.69 to 2.94 Å and 2 Hf at 3.54 Å", "Hf2": "8 Si (4 at 2.73 and 4 at 2.77 Å) and 4 Cu at 3.01 Å [distorted cuboctahedron]", "Cu": "4 Si at 2.38 Å, 4 Cu at 2.59 Å and 4 Hf at 3.01 Å [cuboctahedron]", "Si1": "4 Cu at 2.38 Å and 4 Hf at 2.73 Å", "Si2": "2 Si at 2.41 Å (99° apart) and 6 Hf (4 at 2.69 and 2 at 2.94 Å)", "Si3 and Si4": "4 Si at 2.59 Å and 4 Hf at 2.77 to 2.81 Å"}, "lowest_mixture_of_other_formulas": [{"formula": "Hf4CuSi4", "space_group": "C2/m", "share_of_atoms": 0.494, "formation_energy_eV_per_atom": -0.793, "structure_is_from": "the Materials Project"}, {"formula": "Hf3Cu4Si6", "space_group": "I4/mmm", "share_of_atoms": 0.286, "formation_energy_eV_per_atom": -0.461, "structure_is_by_analogy": true}, {"formula": "Si", "share_of_atoms": 0.22}], "energy_above_that_mixture_meV_per_atom": 3}, "structure": {"cell": {"a": 3.662, "b": 32.474, "c": 3.654}, "sites": [["Hf", "4c", 0, 0.0468, 0.25], ["Hf", "4c", 0, 0.3236, 0.25], ["Cu", "4c", 0, 0.75, 0.25], ["Si", "4c", 0, 0.203, 0.25], ["Si", "4c", 0, 0.4759, 0.25], ["Si", "4c", 0, 0.6122, 0.25], ["Si", "4c", 0, 0.8876, 0.25]], "relaxed_in": "r²SCAN", "before_relaxation": {"source": "a calculated one from the Materials Project", "space_group": "Cmcm", "cell": {"a": 3.683, "b": 32.543, "c": 3.664}, "sites": [["Hf", "4c", 0, 0.0471, 0.25], ["Hf", "4c", 0, 0.3234, 0.25], ["Cu", "4c", 0, 0.7499, 0.25], ["Si", "4c", 0, 0.2021, 0.25], ["Si", "4c", 0, 0.4756, 0.25], ["Si", "4c", 0, 0.6126, 0.25], ["Si", "4c", 0, 0.8871, 0.25]]}}, "notes_on_the_results": {"notes": ["The relaxed crystal is itself among the listed phases, one from the Materials Project, and the Materials Project or the COD lists a sample in its space group.", "No lower state came from starting with parallel spins."]}, "run_times": {"relaxation_and_ground_state": ["The learned potential PET-MAD, first guess at the structure, which DFT may not use (14 atoms): 10 s on 4 vCPUs (AMD EPYC).", "r²SCAN single point, 4 runs (14 atoms): from 15 s (160 k-points, light settings) to 25 s (160 k-points, spin-polarised, light settings) on 4 vCPUs (AMD EPYC), summing to 88 s.", "r²SCAN single point (14 atoms, 400 k-points): 12 s on 16 vCPUs (AMD EPYC).", "r²SCAN relaxation (14 atoms, 180 k-points, 5 steps): 14 s on 16 vCPUs (AMD EPYC).", "r²SCAN single point with band energies (14 atoms, 216 k-points, bands at 217 k-points): 20 s on 16 vCPUs (AMD EPYC).", "r²SCAN single point with density of states (14 atoms, 104 k-points, 832-point k-mesh for the density of states): 13 s on 16 vCPUs (AMD EPYC).", "r²SCAN+SOC single point with density of states (14 atoms, 104 k-points, 832-point k-mesh for the density of states): 50 s on 16 vCPUs (AMD EPYC).", "Together these used 36 vCPU-minutes."]}}